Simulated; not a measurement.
{"formula": "LiBa4Ga5Se12", "space_group": "P-42_1c", "property": "the band gap in LAK, TASK, mTASK or HLE17, semilocal stand-ins for a hybrid", "method": {"name": "a meta-GGA made for gaps, starting from the crystal as relaxed in r²SCAN+rVV10", "program": "VASP 6.6.1", "settings": {"functional": "HLE17"}, "run_in": "HLE17", "in_general": "Each meta-GGA is self-consistent on the ground state's structure and magnetic order, without spin–orbit coupling. Against measured gaps, our mean signed errors for s–p semiconductors and for insulators over 4.5 eV were: TASK +0.1 and −0.5 eV, mTASK +0.4 and +0.5, LAK −0.2 and −2.4, HLE17 −0.3 and −1.7, and r²SCAN −0.6 and −2.5. All were low for oxides with empty d shells, and TASK averaged −0.7 in oxides and fluorides. VASP gives the levels, and our own scripts find the band edges. Any check in GPAW calls Libxc through a wrapper of our own for LAK and HLE17, and makes some of its PAW files afresh.", "caveats": ["HLE17's authors scaled its exchange and correlation empirically, partly to match semiconductors' measured band gaps, and this crystal may have been among those used."]}, "values": {"band_gap_in_HLE17_in_eV": 2.35, "excess_of_the_least_direct_gap_over_the_band_gap_in_HLE17_in_eV": 0}, "structure": {"cell": {"a": 13.612, "c": 6.525}, "sites": [["Li", "2a", 0, 0, 0], ["Ba", "8e", 0.0209, 0.3062, 0.0498], ["Ga", "2b", 0, 0, 0.5], ["Ga", "8e", 0.1431, 0.7557, 0.5527], ["Se", "8e", 0.0136, 0.6418, 0.5485], ["Se", "8e", 0.095, 0.9032, 0.7355], ["Se", "8e", 0.197, 0.7938, 0.2099]], "relaxed_in": "r²SCAN+rVV10", "starting_structure": "a measured one from the Crystallography Open Database"}, "notes_on_the_results": {"notes": ["Band gap in HLE17, by VASP, on the structure that r²SCAN+rVV10 gave: 2.35 eV, direct, at Γ.", "Band gap in r²SCAN+rVV10 itself, by our DFT code in the ground state: 2.43 eV, direct, at Γ."]}, "run_times": {"this_calculation": ["VASP, HLE17 ground state and band-edge search (44 atoms, 8 k-points): 78 min on 16 vCPUs (Intel Xeon)."]}}